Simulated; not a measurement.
{"formula": "NaScTe2", "space_group": "R-3m", "property": "refractive index and optical absorption", "method": {"name": "r²SCAN with spin–orbit coupling, by independent particles, with the shift that would give HSE06's gap without the coupling, and without excitons, local fields or phonons", "program": "dft", "known_error": "In our tests it missed 15 measured gaps of compounds of Tl, Pb or Bi by 0.4 eV on average, mostly too low, and eight refractive indices were 4% too high."}, "notes": ["Each transition is smeared by 0.1 eV, which limits how well an onset is placed.", "The onsets share the error of HSE06's gap. In our tests on 150 semiconductors to which it gave 1 to 4 eV, HSE06 missed the measured gap by 0.3 eV on average, and was up to about 1 eV too narrow in ionic ones.", "The remaining notes are on the crystal's structure and ground state.", "Without spin–orbit coupling, a narrow gap in r²SCAN+rVV10 of a compound of Sb, Te, Hg or Tl can be too wide as well as too narrow.", "With spin–orbit coupling a gap in r²SCAN+rVV10 is usually too narrow, so it needn't be nearer the real one than the gap without."], "caution": "Some of these results are doubtful; see the notes after them.", "structure": {"cell": {"a": 4.213, "c": 22.2}, "sites": [["Na", "3a", 0, 0, 0], ["Sc", "3b", 0, 0, 0.5], ["Te", "6c", 0, 0, 0.241]], "relaxed_in": "r²SCAN+rVV10", "starting_structure": "a calculated one, made by putting other elements into a structure from the Materials Project or the Crystallography Open Database and relaxing it with the learned potential PET-OMat"}, "values": {"refractive_index_at_long_wavelengths": 2.77, "electronic_permittivity": 7.66, "refractive_index_at_589_nm": 3.39, "refractive_index_at_589_nm_by_polarisation": {"across c": 3.61, "along c": 2.9}, "birefringence_at_long_wavelengths": 0.294, "birefringence_at_589_nm": 0.716, "abbe_number": null, "onset_of_direct_absorption_at_1_per_μm_eV": 1.84, "onset_above_band_gap_eV": 0.73, "onset_of_direct_absorption_at_10_per_μm_eV": 2.24, "direct_absorption_at_589_nm_per_μm": 6.7, "efficiency_of_an_ideal_solar_cell_0.5_μm_thick_by_direct_absorption_percent": 13.2}, "ground_state": {"method": "r²SCAN+rVV10", "program": "dft", "energy_above_hull_meV_per_atom": 0, "magnetic_order": "none"}, "notes_on_the_results": {"notes": ["Every transition is moved up by 0.61 eV, which without the coupling would make the least direct gap 2.15 eV, as in HSE06. The coupling narrows r²SCAN's least direct gap by 0.30 eV, to 1.24 eV, which the shift makes 1.84 eV. It narrows r²SCAN's band gap by 0.30 eV, and the same change turns the 1.41 eV in HSE06 into 1.11 eV.", "Some polarisation reaches 1 per μm at 1.84 eV, and at 2.26 eV all of them do, a spread of 0.41 eV. By axis, it is first reached at 1.84 eV across c and 2.26 eV along c.", "Up to 9 eV, the mean ε₂, smoothed by 0.1 eV, has peaks of 7.7 at 3.0 eV, 9.4 at 4.4 eV and 8.2 at 7.2 eV.", "Light of 589 nm lies above the direct gap, so the index there is the real part of a complex one, which we haven't tested and which can change fast with the wavelength. The mean index rises by 0.0981 from 656 to 486 nm, for an Abbe number of 24.3, which doesn't count, since the crystal absorbs at or near those wavelengths.", "Sunlight (AM1.5G) offers 44.0 mA/cm² above the band gap of 1.11 eV, of which a film 500 nm thick on a mirror, with no reflection at its front, absorbs 18.0 by direct transitions. With only the radiative loss of a perfect absorber with that gap, a film's efficiency would be 13.2%. With so indirect a gap a real film also absorbs with a phonon's help, as silicon does, and could be far more efficient.", "Without the coupling, by the same functional and shift, absorption would reach 1 per μm at 2.15 eV, which is 0.74 eV above its band gap of 1.41 eV; the spread between polarisations would be 0.39 eV; the index at 589 nm would be 3.44; a film's efficiency would be 11.5%."]}, "run_times": {"this_property": ["r²SCAN single point, 2 runs (4 atoms): 6 s (100 k-points) and 11 s (392 k-points) on 4 vCPUs (Intel Xeon).", "r²SCAN single point with band energies, 2 runs (4 atoms, 242 k-points): 8 s (bands at 32 k-points) and 18 s (bands at 150 k-points) on 4 vCPUs (Intel Xeon).", "HSE06 single point with band energies (4 atoms, 196 k-points, bands at 3 k-points): 12 s on 16 vCPUs (AMD EPYC).", "r²SCAN+SOC single point with band energies (4 atoms, 196 k-points, with a search for the band edges over many further k-points): 5 s on 16 vCPUs (Intel Xeon).", "r²SCAN+SOC single point with independent-particle optics (4 atoms, 392 k-points, 25,088-point k-mesh for the optics, 104 bands): 5.0 min on 16 vCPUs (Intel Xeon).", "r²SCAN single point with independent-particle optics (4 atoms, 392 k-points, 25,088-point k-mesh for the optics, 52 bands): 41 s on 16 vCPUs (Intel Xeon).", "r²SCAN single point with independent-particle optics (4 atoms, 338 k-points, 169-point k-mesh for the optics, 52 bands, k·p interpolation between the k-points): 35 s on 4 vCPUs (Intel Xeon).", "Together these used 1.7 vCPU-hours."]}}